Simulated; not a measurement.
{"formula": "PrRu4P12", "space_group": "Im-3", "property": "relaxed structure and ground state", "method": {"name": "OFR2", "program": "VASP 6.6.1", "in_general": "The crystal is relaxed with density functional theory in VASP, a plane-wave PAW code, using OFR2, a meta-GGA functional that takes the density's Laplacian in place of the orbitals' kinetic energy, with spin. DFT starts from a learned potential's guess (PET-MAD or PET-OMat) where that lies near the starting structure, and from the starting structure too where the guess goes far. A few collinear magnetic orders are tried wherever a moment survives, and the relaxation keeps the starting symmetry unless such an order lowers it. All this is at 0 K, for perfectly ordered crystals, without zero-point energy, spin–orbit coupling, a Hubbard U or long-range dispersion forces. VASP gives the energies, forces and stresses, and our own optimiser moves the atoms and the cell, with the stress corrected for the finite cutoff. In our tests 14 of 17 magnets with up to four atoms gave a result, for 4 to 38 core-hours each, and most larger ones hadn't after three hours on 16 CPUs. Its stress missed its energy's slope by enough to move the volumes of elemental H, Mn and Fe by 4 to 5%, and its forces on Zr were noisy by up to 0.08 eV/Å. Two elements that it doesn't take here converged in it to energies that seem too low by over 0.1 eV per atom, and a compound could do the same.", "caveats": ["Holding 4f in the core can leave false steps in formation energy against La and Lu, which keep it in the valence. We haven't measured them in OFR2. A frozen 4f shell overstates the lanthanides' contraction. In our r²SCAN tests against measured cells, insulators' volumes were typically 2% too large with Pr or Nd and 1 to 2% too small with Dy to Tm, against 0.5% too large with Y, La or Lu.", "In our tests this functional took one or more elements, which it isn't run on, to energies that seem too low by over 0.1 eV per atom. A compound could do the same.", "Our PAW files hold the 4f electrons of Pr in the core, as those of a trivalent ion, so its 4f moments and levels are left out unless a method treats that shell by name."]}, "notes": ["Pr is calculated as trivalent, with its 4f electrons held in the core, so their moment and levels are left out.", "Holding 4f in the core can leave false steps in formation energy against La and Lu, which keep it in the valence. We haven't measured them in OFR2. A frozen 4f shell overstates the lanthanides' contraction. In our r²SCAN tests against measured cells, insulators' volumes were typically 2% too large with Pr or Nd and 1 to 2% too small with Dy to Tm, against 0.5% too large with Y, La or Lu."], "structure": {"cell": {"a": 8.063}, "sites": [["Pr", "2a", 0, 0, 0], ["Ru", "8c", 0.25, 0.25, 0.25], ["P", "24g", 0, 0.1441, 0.3572]], "relaxed_in": "OFR2", "starting_structure": "a calculated one from the Materials Project", "before_relaxation": {"space_group": "Im-3", "cell": {"a": 8.072}, "sites": [["Pr", "2a", 0, 0, 0], ["Ru", "8c", 0.25, 0.25, 0.25], ["P", "24g", 0, 0.1434, 0.3584]]}}, "values": {"volume_Å3_per_atom": 15.42, "density_g_per_cm3": 5.81, "formation_energy_eV_per_atom": -0.71, "band_gap_eV": 0.0, "magnetic_order_without_4f_moments": "none"}, "notes_on_the_results": {"notes": ["Relaxed PrRu₄P₁₂: space group Im-3, 17 atoms in the primitive cell, 15.42 Å³ per atom, 5.81 g/cm³", "Neighbours: Pr has 12 P at 3.11 Å and 8 Ru at 3.49 Å. Ru has 6 P at 2.35 Å and 2 Pr at 3.49 Å [RuP₆ octahedron, angles 82 to 98°]. P has 2 P at 2.30 and 2.32 Å, 2 Ru at 2.35 Å and 1 Pr at 3.11 Å.", "Formation energy: −0.710 eV per atom, from double hcp Pr (space group P6_3/mmc), hcp Ru (space group P6_3/mmc) and black P (space group Cmce; measured enthalpies usually start from red P or else from white P, which lies higher).", "Magnetism: no moments survive from a start with parallel spins. Pr's 4f moment is left out, since its 4f electrons are held in the core.", "Band gap (OFR2): none, so it is a metal. The density of states at the Fermi level, averaged over about 0.1 eV, is 0.26 per eV per atom."]}, "run_times": {"this_calculation": ["The learned potential PET-OMat, first guess at the structure, which DFT may not use (17 atoms): 8 s on 4 vCPUs (AMD EPYC).", "VASP, OFR2 single point (17 atoms, 3×3×3 k-mesh, spin-polarised, light settings): 2.5 min on 4 vCPUs (AMD EPYC).", "VASP, OFR2 single point (17 atoms, 6×6×6 k-mesh): 2.1 min on 16 vCPUs (Intel Xeon).", "The learned potential PET-OMat, finite-difference Hessian to precondition DFT's relaxation (17 atoms): 19 s on 4 vCPUs (AMD EPYC).", "VASP, OFR2 relaxation (17 atoms, 5×5×5 k-mesh, 3 steps): 2.7 min on 16 vCPUs (AMD EPYC).", "VASP, OFR2 single point with band energies (17 atoms, 6×6×6 k-mesh, bands at 35 k-points): 3.0 min on 16 vCPUs (Intel Xeon).", "Together these used 2.3 vCPU-hours."]}}